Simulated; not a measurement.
{"property": "core-level binding energies and their shifts (XPS)", "surface": "fluorinated bixbyite Y₂O₃(111), with 3.1 bridging F per nm²", "species": "Hhfac (hexafluoroacetylacetone (enol)), after a reaction on the surface. It is split into C5HF6O2 (bonded to the surface's Y) and H (bonded to the surface's O). Within the adsorbate 1 O–H bond opened. Within the slab 1 Y–F bond opened.", "structure_from": "r²SCAN+rVV10 in our DFT code relaxed it, after a search with a learned potential. That search was for the whole adsorbate and met this product on the way, so other products may lie lower, and the barrier to it wasn't calculated. In that functional it lies at -3.03 eV from the clean slab and the free adsorbate.", "series": ["Core levels of the products of the adsorption of Hhfac on fluorinated crystalline oxides, changing the oxide", "Core levels of the products of the adsorption of Hhfac on bixbyite Y₂O₃(111), changing how the surface is ended"], "slab": "The slab was cut from the bulk crystal, with 3 trilayers, of which the lowest is held. Some of the top layer's O were each exchanged for two F, at places that were sought with the learned potential PET-MAD and ranked in r²SCAN+rVV10. Its back has the same ending, which is held too. Here its cell has 18 F, 68 O, 48 Y, 5 C and 2 H in all, on 1.94 nm², which makes 0.52 of the added species per nm².", "definition": "A binding energy is the energy that takes one electron out of that atom's core shell, with the other electrons relaxed and the nuclei held, as in the main line of an X-ray photoelectron spectrum (XPS). It counts from the clean face's vacuum level, with the substrate's own lines held where they are on the clean face, as spectra are aligned in practice. A measured spectrum counts from the sample's Fermi level, and so lies several eV lower, so it's the distances between the lines here, the substrate's included, that compare with one. A shift is this line less the other, so that a positive one is a higher binding energy. Its initial-state part is the change in the depth of the shell's Kohn–Sham level without a hole, and its final-state part is the rest, which is negative where the hole is better screened. Satellites, multiplets and vibrations are left out.", "method": "Plane-wave PAW DFT in VASP 6.6.1, in r²SCAN, HSE06 and PBEsol, all on that one structure, with a cutoff of 450 eV, real-space projectors, Gaussian smearing of 0.05 eV, the Γ point, and the Coulomb kernel cut off across the vacuum. The PAW files are F, O, Y_sv, C and H. Each energy is the difference of two self-consistent total energies, with and without the hole (ΔSCF). The hole is spherical and has no spin, and the rest of the core is frozen. The runs have no spin. The electron leaves the slab. Our own classical correction turns the thin slab, with a hole in every cell, into a thick solid with one hole. It treats the hole as a charge in a layered dielectric (after Komsa and Pasquarello, Phys. Rev. Lett. 110, 095505, 2013), whose permittivity is the slab's own answer to a field in r²SCAN. With a hole the bands' fillings are held, with few or no empty bands, so VASP's warnings of too few bands and of their order are expected. The energy is minimised until a step gains under 3 meV, or for at most 16 steps (twice, if those still gain over 30), in PBEsol from the ground state's orbitals, and then in each other functional from the last one's. That aims at the state which grows out of the ground state, though where the hole pulls an empty level down, electrons can drift into it. Charges are Bader's, from critic2, and count the hole's own. They're only a rough guide to a shift, since a hole makes its atom's basin swell, and the border between two atoms of one element moves easily. So a species' gain of Bader electrons overstates what the hole draws from the slab, most of all where its atom is bonded to the surface. A bond here is a distance within about 0.4 Å of the sum of two covalent radii.", "scale": "The calculation gives only differences, so each functional is made to match one measured line of each element, which no shift depends on: F 1s at 694.31 eV in HF gas (as given by Beach, 1985); O 1s at 539.9 eV in H2O gas (as given by Ozaki et al., 2016); C 1s at 290.84 eV in CH4 gas (as given by Wang and Chong, 2025); Y 3d5/2 at 155.8 eV from the Fermi level in yttrium (as given by the X-Ray Data Booklet), with HSE06 made to match r²SCAN on YCp3 gas instead. ", "known_errors": "Our lab check was on OH, water and small molecules on oxides, half of them on TiO₂. r²SCAN missed 14 measured shifts between two lines of one element in one sample by 0.30 eV on average, or 11% of their mean size (HSE06 by 0.31 eV and PBEsol by 0.29 eV), and by 1.1 at most, and had the right sign in 14 of the 14 of 0.2 eV or more. It missed 4 distances between lines of unlike elements by 0.34 eV on average, or 0.16% (HSE06 by 0.26 eV and PBEsol by 0.53 eV), and by 0.5 at most. That met our own marks. It had no case like this one, with such a species on this sort of substrate, so these values' errors may be larger. A transition metal's own line in a compound is less sure: r²SCAN missed 6 measured shifts of Ti, Cr, Fe and Co between gases by 0.45 eV on average, or 18% (HSE06 by 0.30 eV). The scale of Y is set in a metallic crystal, and carries over to other materials less well. On such scales r²SCAN's binding energies of gases were off from measurements by -0.1 to +0.1 eV for Sn, -1.2 to -0.3 eV for Ti, -1.1 to -0.3 eV for Cr, +0.3 to +0.4 eV for Fe and +0.2 to +0.9 eV for Co (at most 0.3%), and no other element was tested. A distance between such a line and another element's has that error too, and shifts between like compounds should be surer. On the molecules by which we chose the PAW files, r²SCAN's shifts differed on average from those of all-electron PySCF, whose whole core relaxes, by 0.03 eV for F (3%; 8 molecules; 0.01 eV in the final-state part alone), 0.03 eV for O (2%; 8 molecules; 0.05 eV in the final-state part alone), 0.05 eV for C (1%; 10 molecules; 0.03 eV in the final-state part alone) and 0.01 eV for Y (1%; 3 molecules; 0.03 eV in the final-state part alone). In tests on a few insulators and semiconductors, a line moved by 0.03 eV on average and 0.16 at most with the holes twice as far apart, at the same coverage (21 holes, in PBEsol); by 0.03 eV on average and 0.10 at most with a thicker slab (9 holes, in PBEsol); by 0.01 eV on average and 0.08 at most with a finer k-mesh (15 holes, in PBEsol); by 0.03 eV on average and 0.13 at most with a cutoff of 600 eV and exact projectors (9 holes, in r²SCAN). Between our thin slabs of one compound, the distance of the substrate's own lines from each other varies by up to about 0.4 eV (0.7 in SrTiO₃). No shift of a surface species from a free molecule was checked against measurements, and such a one also has the error of the face's vacuum level. The lines are for this coverage, and include the field of the species in the other cells. In three PBEsol tests outside metals, a quarter of the coverage moved a line by 0.14 to 0.37 eV, or 14 to 27% of the species' change to the vacuum level. A line also depends on its structure: bonds 0.02 Å shorter moved one molecule's Hf 4f by 0.22 eV.", "substrate": {"about": "Its own lines are of a hole on one atom near the clean slab's middle, which is only 4 Å under its outermost atoms, moved by their initial-state shifts to the mean of that element's atoms there.", "binding_energy_eV": {"Y 3d5/2": {"r²SCAN": 160.91, "HSE06": 161.03, "PBEsol": 160.84}, "O 1s": {"r²SCAN": 533.97, "HSE06": 533.92, "PBEsol": 534.22}}, "standard_deviation_of_those_atoms'_levels_in_r²SCAN_eV": {"Y": 0.19, "O": 0.12}, "electronic_permittivity_in_the_slab's_middle_in_r²SCAN": 3.8, "change_of_the_vacuum_level_from_the_clean_face's_in_r²SCAN_eV": 0.12}, "lines": [{"line": "F 1s", "atom": "F1", "which_is": "F in C5HF6O2, bonded to C, and to Y of the surface", "atoms_like_it_with_itself": 1, "bond_lengths_ang": {"C": [1.38], "surface Y": [2.61]}, "height_over_the_clean_face's_outermost_heavy_atom_ang": 1.1, "binding_energy_eV": {"r²SCAN": 693.3, "HSE06": 693.34, "PBEsol": 693.2}, "shifts": [{"from": "free Hhfac's F bonded to C (the mean of 6 such atoms, at 694.49 eV in r²SCAN, which lie from 694.41 to 694.63)", "eV": {"r²SCAN": -1.19, "HSE06": -1.19, "PBEsol": -1.24}, "initial-state_part_in_r²SCAN_eV": 0.22, "final-state_part_in_r²SCAN_eV": -1.41}], "in_r²SCAN": {"bader_charge_without_and_with_the_hole_e": [-0.67, 0.04], "species'_gain_of_bader_electrons_with_the_hole": 0.1, "correction_for_the_hole's_images_already_included_eV": 1.91}}, {"line": "O 1s", "atom": "O2", "which_is": "O in C5HF6O2, bonded to C, and to Y of the surface", "atoms_like_it_with_itself": 2, "bond_lengths_ang": {"C": [1.24], "surface Y": [2.4]}, "height_over_the_clean_face's_outermost_heavy_atom_ang": 0.8, "doubt": "Its energy was slow to settle, probably as electrons drifted into a level that the hole pulls down. So every functional's value may include some or all of that transfer, and a measured line may be split, or lie higher. ", "binding_energy_eV": {"r²SCAN": 537.02, "HSE06": 537.02, "PBEsol": 537.0}, "shifts": [{"from": "the substrate's own line", "eV": {"r²SCAN": 3.04, "HSE06": 3.1, "PBEsol": 2.78}, "initial-state_part_in_r²SCAN_eV": 2.3, "final-state_part_in_r²SCAN_eV": 0.74}, {"from": "free Hhfac's O bonded to C", "eV": {"r²SCAN": -1.89, "HSE06": -1.89, "PBEsol": -1.94}, "initial-state_part_in_r²SCAN_eV": -0.64, "final-state_part_in_r²SCAN_eV": -1.25}], "in_r²SCAN": {"bader_charge_without_and_with_the_hole_e": [-1.23, -0.74], "species'_gain_of_bader_electrons_with_the_hole": 0.2, "range_of_the_like_atoms'_initial-state_shifts_from_this_one_eV": [0.0, 0.18], "correction_for_the_hole's_images_already_included_eV": 1.87}}, {"line": "C 1s", "atom": "C3", "which_is": "C in C5HF6O2, bonded to O and 2 C", "atoms_like_it_with_itself": 2, "bond_lengths_ang": {"O": [1.27], "C": [1.39, 1.53]}, "height_over_the_clean_face's_outermost_heavy_atom_ang": 1.4, "rerun": "So r²SCAN and HSE06 were run again from r²SCAN's own ground state, which stops sooner, with less of that transfer, and those are the values here. Where a transfer is real, the first value may be the better one. PBEsol's correction for the images takes the new dipole too. At first r²SCAN gave 292.33 eV.", "doubt": "Its energy was slow to settle, probably as electrons drifted into a level that the hole pulls down. So every functional's value may include some or all of that transfer, and a measured line may be split, or lie higher. ", "binding_energy_eV": {"r²SCAN": 292.49, "HSE06": 292.79, "PBEsol": 292.34}, "shifts": [{"from": "free Hhfac's C bonded to O and 2 C (the mean of 2 such atoms, at 294.40 eV in r²SCAN, which lie from 294.33 to 294.47)", "eV": {"r²SCAN": -1.9, "HSE06": -1.82, "PBEsol": -1.97}, "initial-state_part_in_r²SCAN_eV": -0.48, "final-state_part_in_r²SCAN_eV": -1.42}], "in_r²SCAN": {"bader_charge_without_and_with_the_hole_e": [0.74, -0.31], "species'_gain_of_bader_electrons_with_the_hole": 0.33, "correction_for_the_hole's_images_already_included_eV": 1.86}}, {"line": "F 1s", "atom": "F4", "which_is": "F in C5HF6O2, bonded to C", "atoms_like_it_with_itself": 3, "bond_lengths_ang": {"C": [1.33]}, "height_over_the_clean_face's_outermost_heavy_atom_ang": 3.2, "binding_energy_eV": {"r²SCAN": 693.34, "HSE06": 693.41, "PBEsol": 693.28}, "shifts": [{"from": "free Hhfac's F bonded to C (the mean of 6 such atoms, at 694.49 eV in r²SCAN, which lie from 694.41 to 694.63)", "eV": {"r²SCAN": -1.14, "HSE06": -1.12, "PBEsol": -1.17}, "initial-state_part_in_r²SCAN_eV": -0.34, "final-state_part_in_r²SCAN_eV": -0.8}], "in_r²SCAN": {"bader_charge_without_and_with_the_hole_e": [-0.66, 0.07], "species'_gain_of_bader_electrons_with_the_hole": 0.09, "range_of_the_like_atoms'_initial-state_shifts_from_this_one_eV": [-0.05, 0.06], "correction_for_the_hole's_images_already_included_eV": 2.09}}, {"line": "F 1s", "atom": "F5", "which_is": "F in C5HF6O2, bonded to C", "atoms_like_it_with_itself": 2, "bond_lengths_ang": {"C": [1.33]}, "height_over_the_clean_face's_outermost_heavy_atom_ang": 1.6, "binding_energy_eV": {"r²SCAN": 693.58, "HSE06": 693.64, "PBEsol": 693.5}, "shifts": [{"from": "free Hhfac's F bonded to C (the mean of 6 such atoms, at 694.49 eV in r²SCAN, which lie from 694.41 to 694.63)", "eV": {"r²SCAN": -0.9, "HSE06": -0.9, "PBEsol": -0.95}, "initial-state_part_in_r²SCAN_eV": 0.11, "final-state_part_in_r²SCAN_eV": -1.01}], "in_r²SCAN": {"bader_charge_without_and_with_the_hole_e": [-0.67, 0.06], "species'_gain_of_bader_electrons_with_the_hole": 0.09, "range_of_the_like_atoms'_initial-state_shifts_from_this_one_eV": [0.0, 0.06], "correction_for_the_hole's_images_already_included_eV": 1.96}}, {"line": "C 1s", "atom": "C6", "which_is": "C in C5HF6O2, bonded to 3 F and C", "atoms_like_it_with_itself": 1, "bond_lengths_ang": {"F": [1.33, 1.34, 1.35], "C": [1.54]}, "height_over_the_clean_face's_outermost_heavy_atom_ang": 2.7, "doubt": "Its energy was slow to settle, probably as electrons drifted into a level that the hole pulls down. So every functional's value may include some or all of that transfer, and a measured line may be split, or lie higher. ", "binding_energy_eV": {"r²SCAN": 297.46, "HSE06": 297.77, "PBEsol": 297.22}, "shifts": [{"from": "free Hhfac's C bonded to 3 F and C (the mean of 2 such atoms, at 298.93 eV in r²SCAN, which lie from 298.76 to 299.11)", "eV": {"r²SCAN": -1.47, "HSE06": -1.43, "PBEsol": -1.5}, "initial-state_part_in_r²SCAN_eV": -0.47, "final-state_part_in_r²SCAN_eV": -1.0}], "in_r²SCAN": {"bader_charge_without_and_with_the_hole_e": [1.85, 0.91], "species'_gain_of_bader_electrons_with_the_hole": 0.13, "correction_for_the_hole's_images_already_included_eV": 2.04}}, {"line": "C 1s", "atom": "C7", "which_is": "C in C5HF6O2, bonded to 3 F and C", "atoms_like_it_with_itself": 1, "bond_lengths_ang": {"F": [1.33, 1.33, 1.38], "C": [1.53]}, "height_over_the_clean_face's_outermost_heavy_atom_ang": 1.9, "doubt": "Its energy was slow to settle, probably as electrons drifted into a level that the hole pulls down. So every functional's value may include some or all of that transfer, and a measured line may be split, or lie higher. ", "binding_energy_eV": {"r²SCAN": 297.71, "HSE06": 298.04, "PBEsol": 297.45}, "shifts": [{"from": "free Hhfac's C bonded to 3 F and C (the mean of 2 such atoms, at 298.93 eV in r²SCAN, which lie from 298.76 to 299.11)", "eV": {"r²SCAN": -1.22, "HSE06": -1.16, "PBEsol": -1.27}, "initial-state_part_in_r²SCAN_eV": -0.05, "final-state_part_in_r²SCAN_eV": -1.17}], "in_r²SCAN": {"bader_charge_without_and_with_the_hole_e": [1.81, 0.86], "species'_gain_of_bader_electrons_with_the_hole": 0.15, "correction_for_the_hole's_images_already_included_eV": 1.95}}, {"line": "C 1s", "atom": "C8", "which_is": "C in C5HF6O2, bonded to H and 2 C", "atoms_like_it_with_itself": 1, "bond_lengths_ang": {"H": [1.08], "C": [1.39, 1.41]}, "height_over_the_clean_face's_outermost_heavy_atom_ang": 2.1, "doubt": "Its energy was slow to settle, probably as electrons drifted into a level that the hole pulls down. So every functional's value may include some or all of that transfer, and a measured line may be split, or lie higher. ", "binding_energy_eV": {"r²SCAN": 289.94, "HSE06": 289.99, "PBEsol": 289.92}, "shifts": [{"from": "free Hhfac's C bonded to H and 2 C", "eV": {"r²SCAN": -1.85, "HSE06": -1.84, "PBEsol": -1.89}, "initial-state_part_in_r²SCAN_eV": -0.64, "final-state_part_in_r²SCAN_eV": -1.21}], "in_r²SCAN": {"bader_charge_without_and_with_the_hole_e": [0.09, -1.25], "species'_gain_of_bader_electrons_with_the_hole": 0.18, "correction_for_the_hole's_images_already_included_eV": 1.93}}, {"line": "Y 3d5/2", "atom": "Y9", "which_is": "surface Y bonded to 5 O, and to 2 O of the species", "atoms_like_it_with_itself": 1, "bond_lengths_ang": {"O": [2.19, 2.25, 2.3, 2.32, 2.48], "species O": [2.4, 2.47]}, "height_over_the_clean_face's_outermost_heavy_atom_ang": -1.4, "binding_energy_eV": {"r²SCAN": 161.46, "HSE06": 161.61, "PBEsol": 161.33}, "shifts": [{"from": "the substrate's own line", "eV": {"r²SCAN": 0.55, "HSE06": 0.58, "PBEsol": 0.5}, "initial-state_part_in_r²SCAN_eV": 0.49, "final-state_part_in_r²SCAN_eV": 0.06}], "in_r²SCAN": {"bader_charge_without_and_with_the_hole_e": [2.24, 2.57], "correction_for_the_hole's_images_already_included_eV": 1.65}}, {"line": "O 1s", "atom": "O10", "which_is": "surface O bonded to H and 3 Y", "atoms_like_it_with_itself": 1, "bond_lengths_ang": {"H": [0.96], "Y": [2.33, 2.33, 2.48]}, "height_over_the_clean_face's_outermost_heavy_atom_ang": -0.7, "binding_energy_eV": {"r²SCAN": 536.51, "HSE06": 536.5, "PBEsol": 536.55}, "shifts": [{"from": "the substrate's own line", "eV": {"r²SCAN": 2.54, "HSE06": 2.58, "PBEsol": 2.33}, "initial-state_part_in_r²SCAN_eV": 1.35, "final-state_part_in_r²SCAN_eV": 1.19}], "in_r²SCAN": {"bader_charge_without_and_with_the_hole_e": [-1.41, -0.87], "correction_for_the_hole's_images_already_included_eV": 1.7}}, {"line": "Y 3d5/2", "atom": "Y11", "which_is": "surface Y bonded to 5 O, and to F of the species", "atoms_like_it_with_itself": 1, "bond_lengths_ang": {"O": [2.23, 2.23, 2.25, 2.26, 2.29], "species F": [2.61]}, "height_over_the_clean_face's_outermost_heavy_atom_ang": -1.5, "binding_energy_eV": {"r²SCAN": 161.34, "HSE06": 161.47, "PBEsol": 161.23}, "shifts": [{"from": "the substrate's own line", "eV": {"r²SCAN": 0.43, "HSE06": 0.44, "PBEsol": 0.4}, "initial-state_part_in_r²SCAN_eV": 0.42, "final-state_part_in_r²SCAN_eV": 0.01}], "in_r²SCAN": {"bader_charge_without_and_with_the_hole_e": [2.21, 2.52], "correction_for_the_hole's_images_already_included_eV": 1.63}}], "agreement_of_the_functionals": {"shifts_whose_sign_they_agree_on": 12, "shifts_whose_sign_they_disagree_on": 0, "their_mean_span": "0.11 eV, or 7% of the shifts' mean size"}, "clean_face's_top_atoms'_binding_energies_in_r²SCAN_eV": ["F bonded to 2 Y, 0.0 Å deep: 689.05", "Y bonded to 4 O and 2 F, 1.0 Å deep: 161.66", "O bonded to 3 Y, 0.5 Å deep: 533.51", "F bonded to 3 Y, 0.0 Å deep: 689.05", "F bonded to 3 Y, 0.2 Å deep: 690.03", "Y bonded to 5 O and F, 1.2 Å deep: 161.37", "Y bonded to 3 O and 3 F, 1.3 Å deep: 162.01", "Y bonded to 5 O, 1.1 Å deep: 160.96", "O bonded to 4 Y, 1.8 Å deep: 533.85"], "structure": {"about": "In Å, with z along the outward normal. The atoms with lines are numbered, and the rest of the species and the slab's nearest atoms follow.", "cell_ang": [[14.966, 0.0, 0.0], [-7.483, 12.961, 0.0], [0.0, 0.0, 23.0]], "atoms": ["F1 0.00 0.00 0.00", "O2 -2.02 -4.56 -0.33", "C3 -1.49 -1.78 0.28", "F4 0.32 -5.05 2.15", "F5 -2.04 0.51 0.56", "C6 -0.87 -5.31 1.60", "C7 -1.08 -0.38 0.77", "C8 -1.07 -2.87 1.03", "Y9 -2.27 -3.58 -2.50", "O10 -4.28 -4.81 -1.76", "Y11 0.18 -0.48 -2.56", "O -2.08 -1.76 -0.83", "C -1.35 -4.19 0.65", "F -0.80 -6.49 0.97", "F -1.76 -5.45 2.60", "F -0.69 -0.31 2.03", "H -0.52 -2.69 1.94", "H -4.25 -4.95 -0.80", "O -0.31 -2.67 -2.87", "O -1.68 0.72 -2.85", "O 2.06 -1.49 -1.92", "O 0.00 -0.51 -4.80", "O -3.98 -2.17 -2.88", "O 1.70 1.13 -3.10", "O -2.24 -3.46 -4.80", "O -1.74 -5.76 -3.07", "Y -3.69 -6.92 -2.54", "Y -5.92 -3.26 -2.35", "F 0.62 -5.00 -0.86", "F -0.01 2.56 -0.92", "F -2.05 -7.98 -1.29", "Y -3.81 0.06 -2.53", "O -5.56 -7.62 -1.64", "Y 0.01 -6.87 -2.06", "O -5.69 -3.77 -4.52", "O -7.60 -4.67 -1.82", "O -4.01 -6.48 -4.68", "Y 3.61 -0.11 -2.48", "Y 1.73 0.82 -5.36", "Y -0.11 -2.73 -5.19", "O -3.88 2.19 -1.89"]}, "run_times": ["the ground state of a slab in VASP, in PBEsol and then r²SCAN and then HSE06, with its answer to a field (141 atoms): 5,171 s on 16 vCPUs (AMD EPYC).", "a core hole of a slab in VASP, in PBEsol and then r²SCAN and then HSE06, 11 runs (141 atoms): 2,607 to 5,475 s each on 16 vCPUs (AMD EPYC, Intel Xeon).", "a core hole of a slab in VASP, in r²SCAN and then HSE06 (141 atoms): 3,972 s on 16 vCPUs (Intel Xeon)."]}